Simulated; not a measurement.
{"formula": "Li6Nb2O7", "space_group": "P-1", "property": "lattice thermal conductivity", "of": {"temperature_K": 300}, "method": {"name": "harmonic phonons by finite displacements in r²SCAN", "program": "Our DFT code for the forces and phonopy 4.13 for the interpolation, with our own scripts for the force constants and sums", "known_error": "In our tests of r²SCAN, 11 of 136 crystals with a measured structure had an imaginary mode, and in 7 crystals whose lowest mode was at 20i to 73i cm⁻¹, VASP's lay within 9 cm⁻¹ of it."}, "notes": ["Wavevectors q are in the reciprocal axes of the conventional cell."], "caution": "Some of these results are doubtful; see the notes after them.", "values": {"conductivity_W_per_m_K": null}, "structure": {"cell": {"a": 5.154, "b": 5.253, "c": 5.937, "alpha": 85.35, "beta": 70.21, "gamma": 76.77}, "sites": [["Li", "2i", 0.2507, 0.5789, 0.4518], ["Li", "2i", 0.2565, 0.1155, 0.1548], ["Li", "2i", 0.3135, 0.1348, 0.688], ["Nb", "2i", 0.2732, 0.6286, 0.9397], ["O", "1a", 0, 0, 0], ["O", "2i", 0.0015, 0.4837, 0.2298], ["O", "2i", 0.4698, 0.7561, 0.1458], ["O", "2i", 0.4877, 0.7522, 0.6389]], "relaxed_in": "r²SCAN", "starting_structure": "a calculated one from the Open Quantum Materials Database"}, "ground_state": {"method": "r²SCAN", "program": "our DFT code", "energy_above_hull_meV_per_atom": 66, "magnetic_order": "none"}, "notes_on_the_results": {"notes": ["No conductivity was calculated, since the Boltzmann equation needs every phonon to be real.", "There are imaginary modes at 2 of the 8 wavevectors that were calculated. The lowest calculated mode is 53i cm⁻¹ at q = (0, 1/2, 0). It has 76% of its kinetic energy on Li and 16% on O. Li moves furthest. So the crystal would distort at 0 K, unless zero-point motion prevents it. Heat can make such a structure stable, which harmonic phonons can't show.", "The remaining notes are on the crystal's structure and ground state.", "In r²SCAN, a gap as narrow as this crystal's is often half the real one, or less."]}, "run_times": {"this_property": ["Our DFT code, r²SCAN single point, 217 runs: from 12 s (15 atoms, 384 k-points) to 43 s (30 atoms, 192 k-points) on 16 vCPUs (AMD EPYC), summing to 93 min.", "Our DFT code, r²SCAN DFPT permittivity and Born charges with their ground state (15 atoms, 280 k-points, further k-points of its own for the field's response): 2.6 min on 16 vCPUs (AMD EPYC).", "phonopy, phonon spectrum and thermal properties from given force constants (15 atoms): 11 s on 4 vCPUs (AMD EPYC).", "phonopy, phonon density of states from given force constants (15 atoms): 5 s on 4 vCPUs (AMD EPYC).", "Together these used 26 vCPU-hours."]}}